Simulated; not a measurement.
{"material": "amorphous SiO₂/largely crystalline HfO₂ with an oxide layer of 75% Zr and 25% Mg", "family": "dipole layers between amorphous silica and largely crystalline hafnia", "design": {"dopant": "Mg", "codopant": "Zr", "share": 75}, "added_cations_1e14_per_cm2": {"Mg": 1.81, "Zr": 5.44}, "method": "Learned potentials made this structure. NEP89 quenched the two films, and PET-MAD relaxed them, and then, with every mass set to 25 u, melted the middle of the stack at 5000 K, held it at 3200 K for 4.5 ps, cooled it to 1400 K in 9 ps and then to 100 K, and relaxed it. r²SCAN at 500 eV (PAW, Γ point, dipole correction) then relaxed it for up to 12 steps, towards 0.12 eV/Å. Atoms tagged 0 stayed where the potentials put them, and those tagged 2 moved as one body. The undoped stacks' and crystalline oxides' values were calculated beforehand in the DFT code, with the same PAW files. A threshold shift is the vacuum step of a blank, which is the same stack with a layer of HfO₂, less this stack's.", "check_against_measurements": "This method missed its check: for six elements, differences between mean shifts were 0.32 V off, where 0.25 was allowed and predicting no change gives 0.44. That supports a large change's direction, and not its size. The other quantities are unchecked. No measured shift was compared for Zr.", "limits": "There is no silicon channel, gate metal or fixed charge, and the layer was put at the interface by hand. The potentials have no explicit long-range electrostatics. PET-MAD's energies favour large dipoles more than r²SCAN's do, so it probably exaggerates differences between layers. The slab's free faces can set its gap. The melt's height is fixed by an assumed volume for each oxide, which the added thickness mostly repeats.", "note": "This is one small glass. Its step scatters from glass to glass by 0.6 to 1.2 V, depending on the layer, so only the mean of many is a prediction. A state's shares are as the DFT code divides it among the atoms, and another division would give other shares.", "zero_of_the_shifts": "The blank only adds HfO₂ to HfO₂, which should shift nothing, yet its vacuum step lies 0.26 ± 0.05 V from that of the stack with no layer, for an unknown cause. So the zero of these shifts is unsure by about that much, and those from the blank were mostly more negative than the measured ones. This layer's mean shift is negative from the blank and positive from the stack with no layer, so the calculation doesn't show which way it moves a threshold.", "threshold_shift_of_all_cells_V": {"mean": -0.092, "standard_error": 0.061, "cells": 128, "mean_from_the_stack_with_no_layer": 0.173}, "r2SCAN": {"vacuum_step_hafnia_less_silica_eV": -1.303, "slab_gap_eV": 3.961, "highest_filled_state_shares": {"O": 0.95, "Si": 0.0, "Hf": 0.02, "Mg": 0.0, "Zr": 0.02}, "lowest_empty_state_shares": {"O": 0.41, "Si": 0.0, "Hf": 0.19, "Mg": 0.01, "Zr": 0.39}, "threshold_shift_V": -0.342, "largest_force_left_eV_per_angstrom": 0.71, "dopants": {"Mg": {"effective_coordination_number": 4.7, "oxygen_bond_angstrom": 2.051, "share_of_its_oxygens_on_Si": 0.5, "share_of_its_oxygens_on_Hf": 0.2}, "Zr": {"effective_coordination_number": 5.09, "oxygen_bond_angstrom": 2.066, "share_of_its_oxygens_on_Si": 0.2, "share_of_its_oxygens_on_Hf": 0.6}}, "Si_O_Si_bridges": 45, "oxygens_on_one_Si": 6, "O_O_bonds": 0}, "structure_from_the_learned_potentials": {"cell_angstrom": [10.5, 10.5, 29.0], "elements": "O Si Si O O Si Si O O Si O O Si O O O O O Si O O O O O O O O O Si O O Si O O O Si Si O O O Si O O O Si O O Si O O Si Si Si O Si O O O O Si O O Si Si Si O Si Si O O O O O O Hf O Hf Hf O O O O Hf Hf O Hf O O O O O O Hf Hf O O Hf Hf O O Hf O O Hf Hf O O O O Hf Hf O O Hf O O Hf O O O O O Hf O O Hf O Hf O Hf O O O O Hf O O O Hf O O O O Hf Mg O O Zr O O O O Zr Zr O O O O Mg Zr O O Zr O O Zr", "tags": "0111010000010110100011110101010100000000111101111010001110010101110110011122112221212211122212112211221222211112112111221212121112222212112211211111111111111111111111", "positions_angstrom": [[0.079, 10.281, 7.731], [8.367, 3.061, 11.384], [7.093, 5.687, 10.746], [0.959, 3.598, 9.865], [1.404, 2.57, 7.527], [6.829, 3.398, 9.132], [5.028, 10.358, 7.095], [2.867, 2.865, 5.417], [10.083, 4.404, 7.75], [9.795, 4.608, 6.139], [2.537, 8.238, 8.499], [8.295, 3.06, 9.76], [1.362, 2.436, 5.905], [6.974, 5.532, 17.68], [5.074, 0.41, 11.188], [9.0, 10.304, 5.572], [8.151, 6.87, 10.505], [5.268, 10.115, 8.674], [1.043, 3.939, 8.327], [8.203, 4.44, 5.788], [8.692, 9.084, 9.09], [5.785, 6.283, 11.538], [0.849, 9.076, 10.127], [9.222, 9.005, 11.659], [4.459, 1.349, 6.791], [0.895, 10.194, 12.528], [0.972, 0.906, 5.515], [4.4, 8.301, 10.434], [0.024, 10.211, 6.093], [1.313, 4.726, 12.151], [4.045, 9.175, 6.562], [5.8, 1.832, 11.542], [6.815, 3.069, 7.571], [0.403, 8.743, 5.572], [2.076, 5.134, 7.932], [9.358, 0.05, 8.783], [3.682, 5.298, 8.154], [0.218, 3.483, 5.378], [10.279, 6.094, 5.689], [7.656, 1.917, 5.452], [4.337, 6.739, 10.878], [0.861, 7.078, 13.002], [7.657, 4.546, 11.804], [1.867, 2.191, 11.935], [0.621, 7.326, 6.312], [3.979, 5.637, 9.724], [1.459, 10.324, 15.101], [5.331, 9.624, 10.227], [6.753, 9.096, 10.756], [2.228, 7.192, 6.101], [10.279, 6.677, 14.303], [4.264, 2.882, 6.263], [7.805, 0.562, 6.317], [8.265, 0.832, 7.862], [0.012, 9.915, 11.226], [5.729, 2.68, 10.11], [6.674, 5.015, 9.342], [6.435, 10.212, 6.313], [4.238, 3.925, 7.52], [1.599, 6.251, 11.805], [4.31, 6.599, 7.4], [1.154, 6.592, 10.275], [3.308, 7.849, 7.11], [0.898, 3.334, 11.446], [1.134, 7.816, 9.181], [9.884, 0.618, 10.227], [7.058, 3.302, 6.0], [8.205, 8.491, 10.514], [3.175, 6.62, 11.988], [5.545, 3.432, 5.383], [0.199, 7.421, 7.897], [9.86, 3.02, 11.922], [9.683, 0.311, 20.053], [3.367, 1.747, 14.72], [4.164, 3.787, 22.096], [0.282, 3.789, 23.57], [5.774, 9.053, 19.417], [3.115, 7.391, 18.212], [5.58, 5.542, 21.613], [3.05, 5.536, 21.808], [2.724, 0.285, 23.618], [6.876, 0.267, 19.174], [6.828, 2.036, 23.196], [0.573, 5.412, 19.454], [8.302, 5.537, 21.808], [6.829, 9.035, 23.196], [1.978, 9.094, 17.907], [0.633, 2.61, 14.739], [9.552, 5.594, 18.022], [7.974, 7.285, 23.62], [5.533, 3.79, 23.568], [5.577, 2.039, 21.611], [3.256, 3.694, 18.308], [1.579, 9.034, 23.198], [6.945, 3.837, 19.735], [9.588, 3.694, 19.904], [1.579, 5.535, 23.198], [4.166, 7.287, 22.097], [1.833, 5.141, 17.656], [4.438, 9.2, 17.803], [1.579, 2.036, 23.196], [0.283, 0.289, 23.569], [4.5, 1.942, 18.098], [9.416, 3.786, 22.096], [9.415, 7.288, 22.096], [0.282, 7.291, 23.572], [0.328, 2.04, 21.612], [0.21, 0.406, 17.904], [9.994, 3.003, 17.476], [8.382, 7.268, 18.33], [5.8, 5.536, 19.592], [3.051, 9.036, 21.808], [4.389, 5.536, 18.182], [8.348, 3.899, 18.251], [7.974, 0.285, 23.619], [2.031, 2.153, 17.702], [7.258, 0.303, 17.036], [4.456, 3.764, 19.984], [2.724, 7.283, 23.621], [3.05, 2.038, 21.807], [5.783, 0.454, 15.693], [8.301, 9.037, 21.808], [3.07, 0.366, 18.34], [2.725, 3.786, 23.622], [9.566, 7.367, 19.986], [9.414, 0.287, 22.095], [4.446, 0.214, 19.954], [5.893, 2.017, 19.512], [9.788, 8.536, 17.792], [4.164, 0.287, 22.095], [5.532, 0.291, 23.569], [0.33, 5.541, 21.614], [8.301, 2.038, 21.806], [5.532, 7.29, 23.572], [0.394, 9.237, 19.421], [0.329, 9.04, 21.612], [1.814, 0.406, 19.85], [1.58, 7.146, 19.49], [6.829, 5.535, 23.198], [5.579, 9.04, 21.613], [4.354, 7.42, 19.871], [7.018, 8.764, 17.581], [7.975, 3.785, 23.62], [0.431, 1.927, 19.329], [7.082, 5.733, 13.766], [0.143, 8.036, 15.119], [3.84, 7.082, 16.303], [10.463, 9.8, 16.275], [5.188, 2.434, 12.893], [7.432, 1.832, 11.883], [8.732, 0.123, 15.826], [6.239, 4.287, 14.866], [0.802, 3.85, 16.228], [5.322, 5.52, 16.223], [8.811, 6.438, 13.81], [6.03, 7.047, 14.964], [7.207, 2.295, 17.655], [4.085, 3.865, 16.224], [1.69, 8.763, 13.88], [5.115, 2.426, 14.928], [0.324, 5.393, 15.147], [3.661, 8.927, 14.167], [1.718, 1.336, 13.774], [1.678, 3.697, 19.715], [6.892, 7.28, 19.724], [4.894, 8.666, 15.504]]}, "structure_after_r2SCAN": {"cell_angstrom": [10.5, 10.5, 29.0], "elements": "O Si Si O O Si Si O O Si O O Si O O O O O Si O O O O O O O O O Si O O Si O O O Si Si O O O Si O O O Si O O Si O O Si Si Si O Si O O O O Si O O Si Si Si O Si Si O O O O O O Hf O Hf Hf O O O O Hf Hf O Hf O O O O O O Hf Hf O O Hf Hf O O Hf O O Hf Hf O O O O Hf Hf O O Hf O O Hf O O O O O Hf O O Hf O Hf O Hf O O O O Hf O O O Hf O O O O Hf Mg O O Zr O O O O Zr Zr O O O O Mg Zr O O Zr O O Zr", "tags": "0111010000010110100011110101010100000000111101111010001110010101110110011122112221212211122212112211221222211112112111221212121112222212112211211111111111111111111111", "positions_angstrom": [[0.079, 10.281, 7.731], [8.331, 3.068, 11.348], [7.072, 5.679, 10.688], [0.949, 3.619, 9.858], [1.404, 2.57, 7.527], [6.782, 3.38, 9.124], [5.028, 10.358, 7.095], [2.867, 2.865, 5.417], [10.083, 4.404, 7.75], [9.795, 4.608, 6.139], [2.537, 8.238, 8.499], [8.243, 3.01, 9.728], [1.362, 2.436, 5.905], [5.948, 6.028, 16.968], [5.057, 0.41, 11.199], [9.0, 10.304, 5.572], [8.097, 6.856, 10.343], [5.268, 10.115, 8.674], [1.043, 3.939, 8.327], [8.203, 4.44, 5.788], [8.674, 9.086, 9.041], [5.756, 6.308, 11.51], [0.851, 9.045, 10.178], [9.144, 8.963, 11.592], [4.459, 1.349, 6.791], [0.651, 10.147, 12.63], [0.972, 0.906, 5.515], [4.339, 8.323, 10.459], [0.024, 10.211, 6.093], [1.332, 4.694, 12.146], [4.045, 9.175, 6.562], [5.728, 1.869, 11.528], [6.815, 3.069, 7.571], [0.403, 8.743, 5.572], [2.076, 5.134, 7.932], [9.358, 0.05, 8.783], [3.682, 5.298, 8.154], [0.218, 3.483, 5.378], [10.279, 6.094, 5.689], [7.656, 1.917, 5.452], [4.274, 6.76, 10.879], [0.619, 7.129, 12.776], [7.669, 4.562, 11.71], [1.9, 2.13, 11.766], [0.621, 7.326, 6.312], [3.946, 5.654, 9.731], [1.268, 10.546, 15.254], [5.292, 9.635, 10.226], [6.705, 9.063, 10.713], [2.228, 7.192, 6.101], [9.761, 6.902, 13.827], [4.264, 2.882, 6.263], [7.805, 0.562, 6.317], [8.265, 0.832, 7.862], [-0.065, 9.872, 11.231], [5.662, 2.663, 10.07], [6.595, 4.994, 9.311], [6.435, 10.212, 6.313], [4.238, 3.925, 7.52], [1.524, 6.23, 11.755], [4.31, 6.599, 7.4], [1.164, 6.542, 10.204], [3.308, 7.849, 7.11], [0.886, 3.302, 11.428], [1.132, 7.817, 9.177], [9.87, 0.593, 10.232], [7.058, 3.302, 6.0], [8.149, 8.466, 10.435], [3.103, 6.633, 12.006], [5.545, 3.432, 5.383], [0.199, 7.421, 7.897], [9.836, 3.014, 11.84], [8.624, 0.781, 19.217], [3.202, 1.851, 14.853], [3.114, 4.22, 21.277], [-0.768, 4.223, 22.752], [4.755, 9.521, 18.644], [2.134, 7.815, 17.406], [4.53, 5.975, 20.794], [2.0, 5.97, 20.989], [1.674, 0.719, 22.8], [5.965, 0.718, 18.405], [5.778, 2.469, 22.378], [-0.415, 5.696, 18.577], [7.251, 5.97, 20.99], [5.779, 9.468, 22.378], [0.841, 9.388, 17.366], [0.492, 2.418, 14.178], [8.505, 6.026, 17.213], [6.923, 7.718, 22.801], [4.483, 4.223, 22.749], [4.527, 2.473, 20.792], [2.31, 4.106, 17.47], [0.529, 9.468, 22.379], [5.895, 4.166, 18.782], [8.539, 4.11, 19.063], [0.528, 5.969, 22.38], [3.115, 7.72, 21.279], [0.787, 5.283, 16.726], [3.418, 9.608, 17.002], [0.528, 2.469, 22.378], [-0.767, 0.723, 22.751], [3.485, 2.344, 17.34], [8.366, 4.22, 21.278], [8.365, 7.722, 21.278], [-0.768, 7.724, 22.754], [-0.722, 2.474, 20.794], [-0.839, 0.846, 17.052], [8.962, 3.314, 16.682], [7.342, 7.681, 17.582], [4.781, 5.951, 18.784], [2.001, 9.469, 20.99], [3.352, 6.045, 17.358], [7.338, 4.314, 17.361], [6.924, 0.719, 22.8], [1.036, 2.584, 16.88], [6.954, 0.55, 16.431], [3.434, 4.255, 19.172], [1.673, 7.717, 22.802], [2.0, 2.472, 20.988], [5.449, 0.591, 15.154], [7.25, 9.47, 20.989], [1.96, 0.748, 17.258], [1.674, 4.219, 22.803], [8.614, 7.882, 19.144], [8.364, 0.721, 21.276], [3.461, 0.622, 19.13], [4.838, 2.342, 18.742], [8.513, 9.223, 16.994], [3.114, 0.721, 21.277], [4.482, 0.724, 22.75], [-0.72, 5.974, 20.795], [7.251, 2.471, 20.988], [4.482, 7.723, 22.753], [-0.713, 9.705, 18.67], [-0.721, 9.473, 20.794], [0.81, 0.865, 18.935], [0.717, 7.264, 18.661], [5.779, 5.969, 22.379], [4.529, 9.473, 20.795], [3.37, 7.878, 19.06], [5.975, 9.156, 16.838], [6.924, 4.219, 22.802], [-0.549, 2.358, 18.532], [6.536, 6.351, 13.486], [-0.271, 8.132, 14.816], [2.782, 7.64, 15.368], [9.792, 10.081, 15.497], [5.018, 2.509, 12.811], [7.348, 1.895, 11.897], [8.141, 0.388, 14.863], [5.651, 4.843, 14.466], [-0.071, 3.808, 15.392], [4.344, 6.044, 15.46], [8.268, 7.038, 13.36], [5.297, 7.611, 14.438], [6.285, 2.674, 16.506], [3.382, 4.277, 15.561], [1.568, 8.664, 13.992], [4.868, 2.795, 14.832], [-0.552, 5.396, 14.342], [3.197, 9.794, 13.568], [1.95, 1.163, 13.522], [0.691, 4.054, 18.939], [5.901, 7.706, 18.996], [4.358, 9.318, 15.023]]}, "run_times": ["melt and quench of 2 cells with the learned potential PET-MAD, 64 runs (166 atoms): 2,265 to 5,915 s each on 4 vCPUs (AMD EPYC, Intel Xeon).", "r²SCAN relaxation, 128 runs (166 atoms): 116 to 1,186 s each on 16 vCPUs (AMD EPYC, Intel Xeon).", "HSE06 single point, 4 runs (166 atoms): 663 to 795 s each on 16 vCPUs (AMD EPYC, Intel Xeon)."]}